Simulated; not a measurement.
{"formula": "BiNiF5", "space_group": "C2/c", "property": "relaxed structure and formation energy", "method": {"name": "r²SCAN+U (U = 2.4 eV on Ni)", "program": "dft", "known_error": "On oxides and halides with a U in our tests, it missed measured formation enthalpies by 0.03 eV per atom and volumes by 1% on average. Its competing phases and elements may have used one too. Put on one zero, their energies agreed within 0.13 meV per atom in nine of ten, but about one magnetic run in fifty ended in another state."}, "notes": ["A learned potential took the relaxation's first steps, and DFT finished it. No distortion of lower symmetry was looked for, except any that an order of spins or orbitals brings, so the crystal may be unstable against one.", "The values with spin–orbit coupling rest on a further run, with no atom moved and the spins started along c. All the others leave it out. In our tests on four compounds of Pb, formation energies lay 0.12 eV per atom below measured enthalpies on average without the coupling, and 0.03 below with it.", "The hull is built from a list of measured and predicted phases of these elements, in the same method. Most of those were relaxed by a learned potential and then loosely by DFT, which in a few left the potential's cell as it was.", "The energies of the metals with a U, and of O₂, F₂ and Cl₂, each have a shift that is fitted to measured formation enthalpies.", "In our tests on fluorides of Cr and Co, the method favoured the metal's higher valence by about 0.2 eV per metal atom, which bears on the energy above the hull.", "A label such as F1 counts that element's sites, in the structure's order.", "The formation energy is relative to rhombohedral Bi, Ni's fitted energy and F₂'s fitted energy.", "Our list of phases has no other structure of this formula, so none was compared.", "In our tests on five chlorides and bromides, the gap in r²SCAN with a U was up to 1.5 eV too narrow. We have tested no fluoride, whose gap may be several eV too narrow.", "With spin–orbit coupling a gap in r²SCAN+U is usually too narrow, so it needn't be nearer the real one than the gap without.", "r²SCAN+U can choose the wrong magnetic order, or give one to a crystal that really has none."], "structure": {"cell": {"a": 9.163, "b": 6.643, "c": 7.724, "beta": 114.98}, "sites": [["Bi", "4e", 0, 0.445, 0.25], ["Ni", "4a", 0, 0, 0], ["F", "4e", 0, 0.0877, 0.25], ["F", "8f", 0.0054, 0.3037, 0.9617], ["F", "8f", 0.236, 0.0125, 0.6205]], "relaxed_in": "r²SCAN+U (U = 2.4 eV on Ni)", "before_relaxation": {"source": "a calculated one from the Alexandria database", "space_group": "C2/c", "cell": {"a": 9.238, "b": 6.715, "c": 7.781, "beta": 114.9}, "sites": [["Bi", "4e", 0, 0.4447, 0.25], ["Ni", "4a", 0, 0, 0], ["F", "4e", 0, 0.0911, 0.25], ["F", "8f", 0.0085, 0.3044, 0.9649], ["F", "8f", 0.2358, 0.0183, 0.6214]]}}, "values": {"formation_energy_eV_per_atom": -2.423, "energy_above_hull_meV_per_atom": 68, "band_gap_eV": 4.47, "gap_is_direct": false, "least_direct_gap_eV": 4.58, "density_g_per_cm3": 5.65, "volume_Å3_per_atom": 15.22, "magnetic_order": "antiferromagnetic", "kind_of_order_is_decided_in_this_method": true, "net_moment_μB_per_formula_unit": 0.0, "formation_energy_with_spin_orbit_eV_per_atom": -2.335, "band_gap_with_spin_orbit_eV": 3.91, "dimensions_of_bonding": 3, "is_polar": false, "nearest_neighbours_Å": {"Ni–F": 1.96, "Bi–F": 2.21}, "neighbours": {"Bi": "7 F at 2.21 to 2.44 Å [distorted BiF₇ pentagonal bipyramid]", "Ni": "6 F (2 at 1.96, 2 at 2.02 and 2 at 2.04 Å) [NiF₆ octahedron, angles 82 to 98°]", "F1": "2 Ni at 2.02 Å (146° apart) and 1 Bi at 2.37 Å", "F2": "1 Ni at 2.04 Å and 2 Bi at 2.32 and 2.44 Å", "F3": "1 Ni at 1.96 Å and 1 Bi at 2.21 Å (Ni–F–Bi 175°)"}, "shortest_distances_of_other_pairs_Å": {"Bi–Ni": 3.53, "Ni–Ni": 3.86, "Bi–Bi": 3.93}, "lowest_mixture_of_other_formulas": [{"formula": "BiF3", "space_group": "Pnma", "share_of_atoms": 0.571, "formation_energy_eV_per_atom": -2.628, "structure_is_from": "the Materials Project"}, {"formula": "NiF2", "space_group": "P4_2/mnm", "share_of_atoms": 0.429, "formation_energy_eV_per_atom": -2.309, "structure_is_from": "the Materials Project"}], "energy_above_that_mixture_meV_per_atom": 68}, "notes_on_the_results": {"notes": ["Through its 7 F, Bi shares edges with 2 Bi and 2 Ni, and corners with 4 Ni. Through its 6 F, Ni shares edges with 2 Bi, and corners with 4 Bi and 2 Ni (Ni–F–Ni 146°).", "The relaxed crystal is itself among the listed phases, one from Alexandria.", "Occupations of the d shells' natural orbitals, out of 1 for each spin, with U = 2.4 eV on Ni: Ni, majority 1.00 × 4, 0.99 and minority 1.00 × 3, 0.11, 0.09.", "The band gap is indirect, from the zone-boundary point k = (0.5, 0.5, 0) to a point near k = (0.47, 0, 0.08). The least direct gap lies at a point near k = (0.75, 0, −0.09). Here k is in the reciprocal axes of the conventional cell."]}, "run_times": {"relaxation_and_ground_state": ["The learned potential PET-OMat, first guess at the structure, which DFT may not use (14 atoms): 8 s on 4 vCPUs (AMD EPYC).", "r²SCAN+U single point, 11 runs: from 7 s (14 atoms, 32 k-points, light settings) to 21 s (28 atoms, 18 k-points, spin-polarised, light settings) on 4 vCPUs (AMD EPYC), summing to 2.6 min.", "r²SCAN+U single point, 5 runs (spin-polarised): from 11 s (28 atoms, 24 k-points, light settings) to 20 s (14 atoms, 196 k-points) on 16 vCPUs (AMD EPYC), summing to 76 s.", "r²SCAN+U relaxation (14 atoms, 48 k-points, spin-polarised, 7 steps): 16 s on 16 vCPUs (AMD EPYC).", "r²SCAN+U single point with band energies, 4 runs (14 atoms, spin-polarised): from 9 s (32 k-points, bands at 17 k-points) to 36 s (196 k-points, bands at 182 k-points) on 16 vCPUs (AMD EPYC), summing to 98 s.", "r²SCAN+U+SOC single point with band energies, 2 runs (14 atoms, 32 k-points): 49 s (bands at 17 k-points) and 4.1 min (with a search for the band edges over many further k-points) on 16 vCPUs (AMD EPYC).", "Together these used 2.3 vCPU-hours."]}}